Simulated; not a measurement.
{"formula": "Y3Au8Al3", "space_group": "C2/m", "property": "orbital make-up of the electronic states", "method": {"name": "r²SCAN, with Löwdin's projections of the states", "program": "our DFT code", "known_error": "In our tests on 61 crystals, our DFT code and VASP agreed within 0.05 eV on a centre and 1 point on a share nine times in ten, but another choice of orbitals often changes a share by 10 to 60% of itself, and typically moves a centre by 0.1 eV, or by 0.3 for an early metal's d and 0.7 for a metal's p."}, "notes": ["Our DFT code projects the states on free atoms' orbitals, made orthogonal by Löwdin's method, and our own script averages over energy, so counts and shares are approximate.", "A shell's centre is the mean energy of the middle 80% of its filled states, over all its element's atoms, and its marks are the means around their 10% and 90% points. Its count includes its share of the bonds, so a formally empty shell has one too.", "Energies are from the Fermi level, and states are counted down to −12 eV, or −17 for Y 4d and Al 3p. A shell may have gaps between its marks, so its centre is a mean and needn't be a level. Weight in a distant band can pull a mark far out, and the centre too.", "Densities of states are of both spins, and are converged to about 5%, except beside narrow peaks and in dips. Those at the Fermi level are averaged over about 0.1 eV, so beside a steep edge they take in its tail.", "The rest of the states lies in shells that aren't named, such as most elements' outer s, or in no orbital, as between the atoms. Most metals' empty p shells aren't projected on, so their neighbours' counts and shares take in part of that weight.", "The d shell of Y is wide enough to take in part of the neighbours' states, so its weight in the filled states and at the Fermi level can be too high.", "These states are calculated without spin–orbit coupling, which would split Au 5d."], "values": {"filled_shells": {"Y 4d": {"electrons_per_atom": 2.1, "centre_eV": -2.89, "lower_mark_eV": -6.7, "upper_mark_eV": -0.3}, "Au 5d": {"electrons_per_atom": 9.6, "centre_eV": -5.18, "lower_mark_eV": -6.5, "upper_mark_eV": -3.6}, "Al 3p": {"electrons_per_atom": 2.6, "centre_eV": -3.61, "lower_mark_eV": -7.2, "upper_mark_eV": -0.5}}, "states_at_the_fermi_level_per_eV_per_atom": 0.4, "mean_states_per_eV_per_atom_in_ranges_from_the_fermi_level": {"−1.5 to 0 eV": 0.39, "−0.3 to 0 eV": 0.43, "0 to 0.3 eV": 0.4, "0 to 1.5 eV": 0.42}, "shares_at_the_fermi_level_percent": {"Y 4d": 40, "Al 3p": 24, "Au 5d": 12, "the rest": 25}, "states_at_the_fermi_level_per_eV_per_atom_of_its_element": {"Y 4d": 0.74, "Au 5d": 0.081, "Al 3p": 0.44}}, "structure": {"cell": {"a": 16.08, "b": 4.562, "c": 8.918, "beta": 123.18}, "sites": [["Y", "2a", 0, 0, 0], ["Y", "4i", 0.2931, 0, 0.2703], ["Au", "4i", 0.1293, 0, 0.8413], ["Au", "4i", 0.1402, 0, 0.4288], ["Au", "4i", 0.3505, 0, 0.9616], ["Au", "4i", 0.492, 0, 0.6588], ["Al", "2c", 0, 0, 0.5], ["Al", "4i", 0.3313, 0, 0.6683]], "relaxed_in": "r²SCAN", "starting_structure": "a calculated one from the Alexandria database"}, "ground_state": {"method": "r²SCAN", "program": "our DFT code", "energy_above_hull_meV_per_atom": 5, "magnetic_order": "none"}, "notes_on_the_results": {"notes": ["Within 1.5 eV of the Fermi level the density of states, per eV and atom and averaged over about 0.1 eV, is highest (0.51) at +1.05 eV. Within 1.5 eV of the Fermi level it is lowest (0.27) at the lower end of that range."]}, "run_times": {"this_property": ["Our DFT code, r²SCAN single point with density of states (14 atoms, 9×9×9 k-mesh, 16×16×16 k-mesh for the density of states): 3.7 min on 16 vCPUs (AMD EPYC)."]}}